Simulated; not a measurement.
{"formula": "Y2MoO5", "space_group": "Pnma", "property": "phonon spectrum", "method": {"name": "harmonic phonons by finite displacements in r²SCAN+U", "program": "The DFT code for the forces and phonopy 4.13 for the interpolation, with our own scripts for the force constants and sums", "known_error": "In our tests of r²SCAN on magnetic insulators, mostly with a U, the highest optical frequency at Γ, without any longitudinal shift, was typically 1% from the measured one and at worst 35% (17 crystals), and the entropy, which lacks the spins' part, up to 22% too low (4)."}, "notes": ["The force constants are from frozen waves at 8 distinct wavevectors, on a superlattice that is at least 11 Å across.", "The LO–TO splitting is from Born charges and ε∞ found by perturbation theory with PBEsol+U, on the crystal as relaxed in PBEsol+U, with a U of 4.38 eV on Mo, so the longitudinal modes and the highest frequency are less sure than the rest.", "The optical frequencies at Γ are without the shift of the longitudinal modes.", "The sums over the modes are given whether or not the crystal survives to each temperature, and leave out anharmonicity, thermal expansion and the spins' part.", "An instability between the calculated wavevectors could be missed, as could a weak one to a uniform strain.", "The Debye temperature is that of a Debye spectrum with the same mean frequency, and can lie far from the usual one, which rests on the sound waves.", "The dispersion's lines are in the reciprocal axes of the conventional cell, and run from Γ up to the wave that doubles the primitive cell. A point with * is interpolated, which is least sure for the lowest branches, and can make a real mode imaginary. At ζ = 0 the longitudinal modes have their shift for that direction. Only the lowest and the highest modes are listed, and … stands for the rest.", "Wavevectors q are in the reciprocal axes of the conventional cell.", "The remaining notes are on the crystal's structure and ground state.", "The gap in r²SCAN+U may be too narrow, but a U on Mo or W can also open a gap in a crystal that is really a metal.", "r²SCAN+U can choose the wrong magnetic order, or give one to a crystal that really has none."], "caution": "The crystal's structure or ground state is in some doubt; see the notes after the results.", "structure": {"cell": {"a": 9.566, "b": 6.512, "c": 5.84}, "sites": [["Y", "8d", 0.1735, 0.001, 0.0286], ["Mo", "4c", 0.4994, 0.25, 0.9444], ["O", "4c", 0.0037, 0.25, 0.9309], ["O", "4c", 0.1832, 0.25, 0.3392], ["O", "4c", 0.2918, 0.25, 0.8188], ["O", "8d", 0.0901, 0.5306, 0.6562]], "relaxed_in": "r²SCAN+U (U = 2.7 eV on Mo)", "starting_structure": "a calculated one from the Alexandria database"}, "values": {"has_imaginary_modes": false, "highest_frequency_cm-1": 679, "optical_frequencies_at_gamma_cm-1": [91, 100, 111, 112, 140, 142, 145, 146, 148, 150, 163, 170, 171, 188, 198, 201, 207, 214, 215, 218, 218, 218, 224, 236, 236, 240, 254, 258, 258, 261, 263, 267, 290, 292, 292, 298, 298, 302, 312, 318, 336, 350, 350, 350, 354, 357, 358, 360, 360, 360, 365, 374, 378, 384, 391, 393, 397, 399, 406, 414, 415, 423, 423, 437, 444, 446, 455, 459, 463, 477, 481, 485, 489, 507, 508, 508, 512, 517, 517, 523, 530, 532, 537, 552, 581, 582, 614, 616, 617, 630, 636, 640, 661], "highest_longitudinal_frequency_at_gamma_cm-1": 679, "frequencies_at_zone_boundary_cm-1": {"q = (1/2, 0, 0)": [65, 65, 68, 68, 99, 99, 121, 121, 136, 136, 150, 150, 165, 165, 171, 171, 191, 191, 193, 193, 208, 208, 226, 226, 227, 227, 245, 245, 247, 247, 255, 255, 264, 264, 281, 281, 294, 294, 302, 302, 304, 304, 329, 329, 347, 347, 349, 349, 362, 362, 369, 369, 371, 371, 378, 378, 383, 383, 393, 393, 407, 407, 428, 428, 437, 437, 437, 437, 451, 451, 455, 455, 482, 482, 493, 493, 510, 510, 522, 522, 525, 525, 526, 526, 538, 538, 601, 601, 602, 602, 618, 618, 633, 633, 657, 657], "q = (0, 0, 1/2)": [95, 95, 101, 101, 102, 102, 135, 135, 145, 145, 161, 161, 167, 167, 168, 168, 182, 182, 195, 195, 200, 200, 207, 207, 214, 214, 237, 237, 258, 258, 263, 263, 266, 266, 267, 267, 280, 280, 300, 300, 302, 302, 328, 328, 335, 335, 355, 355, 355, 355, 365, 365, 376, 376, 382, 382, 383, 383, 405, 405, 411, 411, 418, 418, 424, 424, 446, 446, 455, 455, 466, 466, 468, 468, 477, 477, 504, 504, 513, 513, 539, 539, 548, 548, 567, 567, 580, 580, 584, 584, 591, 591, 655, 655, 658, 658], "q = (0, 1/2, 0)": [96, 96, 97, 97, 107, 107, 141, 141, 162, 162, 170, 170, 172, 172, 190, 190, 195, 195, 196, 196, 218, 218, 223, 223, 224, 224, 234, 234, 243, 243, 252, 252, 264, 264, 265, 265, 267, 267, 275, 275, 303, 303, 327, 327, 342, 342, 353, 353, 358, 358, 363, 363, 378, 378, 383, 383, 385, 385, 391, 391, 406, 406, 418, 418, 423, 423, 439, 439, 450, 450, 471, 471, 472, 472, 497, 497, 499, 499, 503, 503, 542, 542, 547, 547, 570, 570, 583, 583, 589, 589, 631, 631, 644, 644, 649, 649], "q = (1/2, 1/2, 0)": [97, 97, 97, 97, 126, 126, 126, 126, 166, 166, 166, 166, 186, 186, 186, 186, 198, 198, 198, 198, 212, 212, 212, 212, 230, 230, 230, 230, 245, 245, 245, 245, 263, 263, 263, 263, 273, 273, 273, 273, 319, 319, 319, 319, 345, 345, 345, 345, 369, 369, 369, 369, 381, 381, 381, 381, 392, 392, 392, 392, 402, 402, 402, 402, 423, 423, 423, 423, 468, 468, 468, 468, 481, 481, 481, 481, 504, 504, 504, 504, 541, 541, 541, 541, 575, 575, 575, 575, 613, 613, 613, 613, 646, 646, 646, 646], "q = (0, 1/2, 1/2)": [98, 98, 115, 115, 146, 146, 152, 152, 167, 167, 171, 171, 175, 175, 181, 181, 186, 186, 193, 193, 202, 202, 218, 218, 228, 228, 241, 241, 242, 242, 244, 244, 249, 249, 260, 260, 275, 275, 288, 288, 315, 315, 319, 319, 332, 332, 333, 333, 360, 360, 368, 368, 376, 376, 384, 384, 392, 392, 400, 400, 403, 403, 406, 406, 406, 406, 440, 440, 444, 444, 452, 452, 472, 472, 490, 490, 522, 522, 527, 527, 534, 534, 538, 538, 560, 560, 580, 580, 589, 589, 614, 614, 650, 650, 656, 656], "q = (1/2, 0, 1/2)": [105, 105, 105, 105, 118, 118, 134, 134, 134, 134, 138, 138, 166, 166, 168, 168, 189, 189, 191, 191, 198, 198, 218, 218, 219, 219, 236, 236, 259, 259, 260, 260, 265, 265, 270, 270, 282, 282, 300, 300, 301, 301, 323, 323, 344, 344, 354, 354, 357, 357, 366, 366, 374, 374, 375, 375, 380, 380, 398, 398, 408, 408, 408, 408, 428, 428, 451, 451, 452, 452, 461, 461, 471, 471, 481, 481, 509, 509, 519, 519, 538, 538, 546, 546, 572, 572, 574, 574, 578, 578, 596, 596, 653, 653, 660, 660], "q = (1/2, 1/2, 1/2)": [122, 122, 122, 122, 140, 140, 140, 140, 167, 167, 167, 167, 177, 177, 177, 177, 180, 180, 180, 180, 214, 214, 214, 214, 235, 235, 235, 235, 247, 247, 247, 247, 262, 262, 262, 262, 276, 276, 276, 276, 314, 314, 314, 314, 336, 336, 336, 336, 366, 366, 366, 366, 376, 376, 376, 376, 389, 389, 389, 389, 411, 411, 411, 411, 421, 421, 421, 421, 445, 445, 445, 445, 486, 486, 486, 486, 522, 522, 522, 522, 535, 535, 535, 535, 574, 574, 574, 574, 601, 601, 601, 601, 653, 653, 653, 653]}, "dispersion_cm-1": {"(ζ, 0, 0)": {"ζ = 0": [0, 0, 0, 91, 100, 111, 112, 140, 142, 145, 146, 148, 150, 163, 170, 171, 188, "…", 617, 630, 636, 646, 661], "ζ = 1/4*": [34, 35, 59, 93, 93, 98, 105, 138, 139, 147, 148, 155, 162, 164, 169, 169, "…", 618, 631, 635, 650, 660], "ζ = 1/2": [65, 65, 68, 68, 99, 99, 121, 121, 136, 136, 150, 150, 165, 165, 171, 171, 191, 191, 193, 193, 208, 208, 226, 226, 227, 227, 245, 245, 247, 247, "…", 601, 601, 602, 602, 618, 618, 633, 633, 657, 657]}, "(0, ζ, 0)": {"ζ = 0": [0, 0, 0, 91, 100, 111, 112, 141, 142, 145, 146, 148, 150, 163, 170, 179, 188, "…", 630, 633, 636, 640, 661], "ζ = 1/4*": [51, 53, 100, 102, 110, 115, 129, 134, 143, 145, 145, 154, 161, 166, 174, "…", 634, 635, 638, 642, 658], "ζ = 1/2": [96, 96, 97, 97, 107, 107, 141, 141, 162, 162, 170, 170, 172, 172, 190, 190, 195, 195, 196, 196, 218, 218, 223, 223, 224, 224, 234, 234, 243, 243, "…", 583, 583, 589, 589, 631, 631, 644, 644, 649, 649]}, "(0, 0, ζ)": {"ζ = 0": [0, 0, 0, 91, 100, 111, 112, 140, 142, 145, 146, 149, 150, 163, 170, 171, 188, "…", 617, 630, 636, 640, 679], "ζ = 1/4*": [55, 58, 90, 98, 105, 112, 112, 136, 137, 147, 148, 148, 155, 158, 171, "…", 607, 638, 648, 651, 673], "ζ = 1/2": [95, 95, 101, 101, 102, 102, 135, 135, 145, 145, 161, 161, 167, 167, 168, 168, 182, 182, 195, 195, 200, 200, 207, 207, 214, 214, 237, 237, 258, 258, "…", 580, 580, 584, 584, 591, 591, 655, 655, 658, 658]}}, "density_of_states": {"bin_width_cm-1": 40, "percent_of_modes": [0, 1, 5, 6, 9, 8, 10, 6, 7, 11, 8, 6, 6, 6, 5, 3, 4]}, "mean_frequency_cm-1": 351, "mean_frequency_by_element_cm-1": {"Y": 199, "Mo": 252, "O": 432}, "debye_temperature_of_the_mean_frequency_K": 674, "widest_gap_cm-1": 0, "zero_point_energy_meV_per_atom": 65.3, "vibrational_free_energy_meV_per_atom": {"50 K": 65, "100 K": 64, "200 K": 57, "298 K": 42, "600 K": -39, "1000 K": -203}, "vibrational_entropy_J_per_K_mol_atoms": {"50 K": 0.6, "100 K": 3.4, "200 K": 10.9, "298 K": 17.8, "600 K": 33.0, "1000 K": 45.2}, "isochoric_heat_capacity_J_per_K_mol_atoms": {"50 K": 1.8, "100 K": 6.8, "200 K": 15.2, "298 K": 19.4, "600 K": 23.3, "1000 K": 24.3}, "isochoric_specific_heat_at_298_K_J_per_g_K": 0.438, "mean_on_site_force_constant_N_per_m": {"Y": 240, "Mo": 432, "O": 190}, "rms_displacement_along_one_axis_at_298_K_Å": {"Y": 0.059, "Mo": 0.048, "O": 0.069}, "rms_displacement_along_one_axis_at_0_K_Å": {"Y": 0.033, "Mo": 0.029, "O": 0.053}, "rms_displacement_by_axis_at_298_K_Å": {"Y": {"a": 0.061, "b": 0.056, "c": 0.06}, "Mo": {"a": 0.049, "b": 0.046, "c": 0.05}, "O": {"a": 0.07, "b": 0.067, "c": 0.069}}}, "ground_state": {"method": "r²SCAN+U", "program": "dft", "energy_above_hull_meV_per_atom": 33, "magnetic_order": "ferromagnetic", "kind_of_order_is_decided_in_this_method": false}, "notes_on_the_results": {"notes": ["The zone's boundary is listed only where a wave doubles the cell. The softest mode there has 59% of its kinetic energy on Y, 22% on Mo and 19% on O, and moves the atoms mostly along c. Y moves furthest.", "The spectrum has no gap wider than 6 cm⁻¹.", "The forces are those of its calculated ferromagnetic order at 0 K.", "The remaining notes are on the crystal's structure and ground state.", "The magnetic order is undecided, since the lowest states are too close to rank with confidence.", "The gap depends on the order: in r²SCAN+U and on the same k-points, another state, with opposed spins and no net moment, has a gap that is 0.46 eV wider.", "A U works against bonds between atoms of Mo or W, and favours moments in their place. In this crystal, atoms of Mo or W have moments, and their polyhedra share edges or faces. Not all such neighbours really bond. But if these do, their moments, their couplings and the gap may be false, and a form with shorter bonds may be more stable. An oxide may also seem much more stable than it is: of 36 with such moments, the U lowered the energy above the hull in 28, and by over 100 meV per atom in 11."]}, "run_times": {"this_property": ["r²SCAN+U single point, 121 runs (spin-polarised): from 19 s (32 atoms, 64 k-points) to 2.7 min (64 atoms, 32 k-points) on 16 vCPUs, summing to 2.7 h.", "PBEsol+U single point, 2 runs (32 atoms, 24 k-points, spin-polarised): 17 to 19 s each on 4 vCPUs (AMD EPYC).", "PBEsol+U single point (32 atoms, 120 k-points, spin-polarised): 19 s on 16 vCPUs (AMD EPYC).", "PBEsol+U search for the lowest filling of the orbitals (32 atoms, 8 k-points, spin-polarised, light settings): 29 s on 4 vCPUs (AMD EPYC).", "PBEsol+U relaxation (32 atoms, 24 k-points, spin-polarised, 6 steps): 19 s on 16 vCPUs (AMD EPYC).", "PBEsol+U single point with band energies, 2 runs (32 atoms, 120 k-points, spin-polarised): 15 s (bands at 11 k-points) and 42 s (bands at 67 k-points) on 16 vCPUs (AMD EPYC).", "PBEsol+U DFPT permittivity and Born charges with their ground state (32 atoms, 54 k-points, further k-points of its own for the field's response, spin-polarised): 82 s on 16 vCPUs (AMD EPYC).", "phonopy, phonon spectrum and thermal properties from given force constants (32 atoms): 6 s on 4 vCPUs (AMD EPYC).", "phonopy, phonon density of states from given force constants (32 atoms): 2 s on 4 vCPUs (AMD EPYC).", "phonopy, phonon dispersion from given force constants (32 atoms): 2 s on 4 vCPUs (AMD EPYC).", "Together these used 44 vCPU-hours."]}}